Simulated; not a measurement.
{"formula": "Ca10Ge6F", "space_group": "I-42m", "property": "plasma frequency and Fermi velocity", "method": {"name": "r²SCAN", "program": "The DFT code and BoltzTraP2 26.3.1", "known_error": "In our tests on 28 metals, its plasma frequencies missed the measured ones by 13% in the median and were mostly too high, most of all in the magnets Fe and FeSn, at 1.7 and 2.6 times the measured."}, "notes": ["BoltzTraP2 interpolated the bands from 330 irreducible k-points. The sums over the Fermi surface are at 300 K, without spin–orbit coupling. The plasma frequency is Drude's, unscreened. All electrons are taken to have one mean free path λ, which isn't calculated. Correlations that make electrons heavier are left out.", "These are the figures of the magnetic order that is given, and can change much with that order."], "caution": "The crystal's structure or ground state is in some doubt; see the notes after the results.", "structure": {"cell": {"a": 7.721, "c": 14.531}, "sites": [["Ca", "4d", 0, 0.5, 0.25], ["Ca", "8i", 0.1665, 0.1665, 0.1017], ["Ca", "8i", 0.1791, 0.1791, 0.3896], ["Ge", "4c", 0, 0.5, 0], ["Ge", "8i", 0.1172, 0.1172, 0.7466], ["F", "2a", 0, 0, 0]], "relaxed_in": "r²SCAN", "starting_structure": "a calculated one from the Materials Project"}, "values": {"plasma_frequency_eV": 0.95, "rms_fermi_velocity_1e5_m_per_s": 1.07, "resistivity_times_mean_free_path_1e-16_ohm_m2": 65.6, "lowest_plasma_frequency_eV": 0.84, "highest_plasma_frequency_eV": 1.15, "resistivity_times_mean_free_path_along_best_axis_1e-16_ohm_m2": 46.5, "resistivity_times_mean_free_path_along_worst_axis_1e-16_ohm_m2": 82.5, "spin_polarisation_of_current_percent": -39}, "ground_state": {"method": "r²SCAN", "program": "dft", "energy_above_hull_meV_per_atom": 3, "magnetic_order": "ferromagnetic", "kind_of_order_is_decided_in_this_method": false}, "notes_on_the_results": {"notes": ["The plasma frequency is 0.84 eV in the ab plane and 1.15 along c, with a root mean square of 0.95.", "The resistivity times λ is 82.5 × 10⁻¹⁶ Ω m² in the ab plane and 46.5 along c, with a harmonic mean of 65.6.", "The mean plasma frequency is 0.53 eV for the majority spin and 0.80 eV for the minority spin, which add in squares. In these sums the two spins have 0.21 and 0.57 states per eV and atom, with root-mean-square velocities of 1.14 and 1.04 × 10⁵ m/s. With one relaxation time, the current's spin polarisation is 39%, in favour of the minority spin.", "The remaining notes are on the crystal's structure and ground state.", "The magnetic order is undecided, since no order with opposed spins was tried. DFT often gives a metal weak moments that the real one lacks, so this one's may not be real."]}, "run_times": {"this_property": ["r²SCAN single point with band energies, 7 runs (17 atoms, 200 k-points, spin-polarised): from 40 s (bands at 27 k-points) to 3.6 min (bands at 320 k-points) on 16 vCPUs (AMD EPYC), summing to 16 min.", "BoltzTraP2, band interpolation and Boltzmann transport, 4 runs (17 atoms, 12 bands): from 2 s (27 irreducible k-points) to 5 s (330 irreducible k-points) on 4 vCPUs (AMD EPYC), summing to 12 s.", "Together these used 4.1 vCPU-hours."]}}